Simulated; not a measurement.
{"formula": "K3PbCe3S8", "space_group": "R-3m", "property": "band gap", "method": {"name": "HSE06, without phonons or spin–orbit coupling", "program": "The DFT code, with its own PAW data", "known_error": "We have no test on such magnets, and in our tests on 44 magnetic insulators of 3d metals HSE06 missed the measured gap by 0.7 eV on average."}, "notes": ["Spin–orbit coupling, which is left out, may narrow or close this gap.", "In our tests on 186 insulators with lead, it took 0.3 eV off the gap in the median, and up to 1.4.", "HSE06 with spin–orbit coupling isn't set up here for magnets.", "The remaining notes are on the crystal's structure and ground state.", "r²SCAN leaves the 4f electron of trivalent Ce at the Fermi level, which can make an insulator a metal. A partly filled 4f shell has several states in r²SCAN, and a calculation can end in one that is up to 0.1 eV per atom above the lowest.", "r²SCAN+rVV10 can give a metal moments that are too large, or that the real one lacks, and can choose the wrong order."], "caution": "The crystal's structure or ground state is in some doubt; see the notes after the results.", "values": {"band_gap_eV": 1.18, "gap_type": null, "least_direct_gap_eV": null, "band_gap_with_spin_orbit_eV": null, "sizes_of_the_largest_moments_within_atomic_spheres_μB": {"Ce": 0.99}}, "structure": {"cell": {"a": 8.297, "c": 21.581}, "sites": [["K", "9d", 0.5, 0, 0.5], ["Pb", "3a", 0, 0, 0], ["Ce", "9e", 0.5, 0, 0], ["S", "6c", 0, 0, 0.2638], ["S", "18h", 0.1571, 0.8429, 0.5986]], "relaxed_in": "r²SCAN+rVV10", "starting_structure": "a calculated one from the Alexandria database"}, "ground_state": {"method": "r²SCAN+rVV10", "program": "dft", "energy_above_hull_meV_per_atom": 59, "band_gap_eV": 0.0, "band_gap_with_spin_orbit_eV": 0.0, "magnetic_order": "ferromagnetic", "kind_of_order_is_decided_in_this_method": false}, "notes_on_the_results": {"notes": ["By itself the majority spin has a gap of 1.18 eV, and the minority spin one of 1.20.", "The band edges were sought over the whole zone, but the least direct gap wasn't.", "HSE06's state is the lowest that the DFT code found in a search among other orbitals, spin states and valences, in the ground state's cell and magnetic order.", "It lies 24 meV per atom below the state that HSE06 reaches without a search, which over the whole zone has no gap, or one under 0.05 eV.", "Atoms of Ce whose moments are alike in size in r²SCAN+rVV10, at about 0.40 μB, have from 0.00 to 0.99 μB in it.", "Its electrons have less symmetry than the structure, which wasn't relaxed in that state.", "A distortion would probably widen the gap.", "The search can miss a lower state, and doesn't try orders of the charges or orbitals that need a larger cell.", "The gap is from a k-mesh of 50 points, and changes by under 1% on one of 147.", "The structure was relaxed as a metal's, since r²SCAN+rVV10 leaves it no gap.", "The remaining notes are on the crystal's structure and ground state.", "The magnetic order is undecided, since the lowest states are too close to rank with confidence.", "The ground state's Fermi level lies less than 0.1 eV above a gap of about 0.3 eV, with 1 electron between them for every 15 atoms, and less than 0.1 eV below a gap of about 0.4 eV, with 2 holes between them for every 15 atoms."]}, "run_times": {"this_property": ["HSE06 single point (15 atoms, 50 k-points, spin-polarised): 66 s on 16 vCPUs (Intel Xeon).", "HSE06 search for a lower state of the electrons (15 atoms, 50 k-points, spin-polarised): 22 min on 16 vCPUs (Intel Xeon).", "HSE06 single point with a search for the band edges (15 atoms, 50 k-points, spin-polarised): 45 s on 16 vCPUs (Intel Xeon).", "HSE06 single point with a search for the band edges, on a denser k-mesh (15 atoms, 147 k-points, spin-polarised): 2.6 min on 16 vCPUs (Intel Xeon).", "HSE06 single point, repeated for the band edges of the state without a search (15 atoms, 50 k-points, spin-polarised): 80 s on 16 vCPUs (Intel Xeon).", "HSE06 single point for the band edges of the state without a search (15 atoms, 50 k-points, spin-polarised): 2.6 min on 16 vCPUs (Intel Xeon).", "Together these used 8.3 vCPU-hours."]}}